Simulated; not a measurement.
{"formula": "V4Ga2CN", "space_group": "P-3m1", "property": "Bader charges", "method": {"name": "r²SCAN, with Bader's analysis of the density", "program": "our DFT code", "known_error": "In our tests on over 100 crystals, our DFT code's and VASP's mean charges of an element differed by 0.01 e in the median, and by about 0.3 e at most, in perchlorates, where our DFT code's match a calculation with all the electrons."}, "notes": ["A Bader charge is not an oxidation state: in a salt it's usually smaller, and in an alloy it also counts how the atoms share the space.", "Our own script averages the atoms' charges, and gives any maximum of the density on a bond between two like atoms of a non-metal or metalloid to those atoms.", "Electrons between the atoms, as in an electride, count as an atom's unless the density has a maximum there."], "structure": {"cell": {"a": 2.904, "c": 12.742}, "sites": [["V", "2d", "1/3", "2/3", 0.0868], ["V", "2d", "1/3", "2/3", 0.4154], ["Ga", "2d", "1/3", "2/3", 0.7489], ["C", "1a", 0, 0, 0], ["N", "1b", 0, 0, 0.5]], "relaxed_in": "r²SCAN", "starting_structure": "a calculated one, made by putting other elements into a structure from the Materials Project or the Crystallography Open Database and relaxing it with the learned potential PET-OMat"}, "values": {"mean_charges_e": {"V": 1.2, "Ga": -0.65, "C": -1.79, "N": -1.74}, "mean_basin_volumes_Å3": {"V": 9.5, "Ga": 17.6, "C": 10.4, "N": 9.6}}, "ground_state": {"method": "r²SCAN", "program": "our DFT code", "energy_above_hull_meV_per_atom": 5, "magnetic_order": "none"}, "run_times": {"this_property": ["Our DFT code, r²SCAN single point with Bader charges (8 atoms, 972 k-points): 19 s on 4 vCPUs (AMD EPYC)."]}}